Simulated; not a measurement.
{"formula": "Pd2AgZn5", "space_group": "I4/mmm", "property": "electric field gradients and quadrupole couplings", "method": {"name": "r²SCAN", "program": "our DFT code", "known_error": "In our tests on 74 crystals, 83 quadrupole couplings of various elements lay typically 10% from the measured ones, and within 25% four times in five, though small ones can be far off."}, "notes": ["The gradients are for atoms at rest. Vzz is the tensor's principal value of largest size. A coupling is the size of eQVzz/h, for the isotope's tabulated quadrupole moment Q (Stone, IAEA, INDC(NDS)-0833, 2021). A site's number counts its element's sites in the structure's order.", "The gradient at Pd is what is left of large parts that cancel. In our repeats of gradients over 0.3 × 10²¹ V/m² that passed our other checks, our DFT code's and VASP's sizes differed by over a quarter at 3 of 36 sites of Pd and 12 of 55 of Pt."], "caution": "Some of these results are doubtful; see the notes after them.", "values": {"sites": {"Pd": {"Vzz_1e21_V_per_m2": 1.01, "asymmetry": 0.0, "isotope": "105Pd", "quadrupole_coupling_size_MHz": 16.1, "highest_NQR_line_MHz": 4.82}, "Ag": {"Vzz_1e21_V_per_m2": -3.07, "asymmetry": 0.0}, "Zn1": {"Vzz_1e21_V_per_m2": -2.42, "asymmetry": 0.0, "Vzz_axis": "along c (towards a neighbouring Pd)", "isotope": "67Zn", "quadrupole_coupling_size_MHz": 7.14, "highest_NQR_line_MHz": 2.14}, "Zn2": {"Vzz_1e21_V_per_m2": 0.34, "asymmetry": 0.78, "Vzz_axis": "at right angles to c", "isotope": "67Zn", "quadrupole_coupling_size_MHz": 0.997, "highest_NQR_line_MHz": 0.273}}}, "structure": {"cell": {"a": 4.43, "c": 11.751}, "sites": [["Pd", "4e", 0, 0, 0.2549], ["Ag", "2a", 0, 0, 0], ["Zn", "2b", 0, 0, 0.5], ["Zn", "8g", 0, 0.5, 0.1298]], "relaxed_in": "r²SCAN", "starting_structure": "a calculated one from the Alexandria database"}, "ground_state": {"method": "r²SCAN", "program": "our DFT code", "energy_above_hull_meV_per_atom": 60, "magnetic_order": "none"}, "notes_on_the_results": {"notes": ["At Zn2, a coarser mesh of k-points changes the gradient by 16%.", "At Pd and Ag, a coarser mesh of k-points may change the gradient by up to a quarter, or by 0.04 × 10²¹ V/m² where it is small."]}, "run_times": {"this_property": ["Our DFT code, r²SCAN single point with electric field gradients (8 atoms, 4,000 k-points): 21 s on 16 vCPUs (AMD EPYC).", "Our DFT code, r²SCAN single point with electric field gradients (8 atoms, 1,600 k-points): 27 s on 4 vCPUs (AMD EPYC).", "Together these used 7.4 vCPU-minutes."]}}